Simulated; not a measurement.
{"formula": "Sc6C3P", "space_group": "P2_1/m", "property": "magnetic ground state among collinear orders", "method": {"name": "r²SCAN", "program": "dft", "known_error": "On metals with no moment on V to Ni or in an f shell in our tests, it told rightly whether a magnet has a net moment or is an antiferromagnet in 4 of 7, gave moments to 7 of 18 that have no magnetic order, and made weak magnets' moments several times too large. Its competing phases and elements may have used any of our builds. Put on one zero, their energies agreed within 0.13 meV per atom in nine of ten, but about one magnetic run in fifty ended in another state."}, "notes": ["The moments are spins alone, and a site's is that within a sphere whose radius is about 0.4 of its atom's shortest bond.", "A label such as Sc1 counts that element's sites, in the structure's order."], "values": {"magnetic_order": "antiferromagnetic", "kind_of_order_is_decided_in_this_method": true, "net_moment_μB_per_formula_unit": 0.0, "site_moments_μB": {"Sc1": [0.08, -0.08], "Sc2": [0.08, -0.08], "Sc3": [0.07, -0.07], "Sc4": [0.06, -0.06]}}, "structure": {"cell": {"a": 9.697, "b": 3.51, "c": 9.738, "beta": 109.59}, "sites": [["Sc", "2e", 0.0485, 0.25, 0.3894], ["Sc", "2e", 0.0865, 0.25, 0.9278], ["Sc", "2e", 0.2655, 0.25, 0.7042], ["Sc", "2e", 0.4443, 0.25, 0.1243], ["Sc", "2e", 0.5909, 0.25, 0.4492], ["Sc", "2e", 0.7626, 0.25, 0.7564], ["C", "2e", 0.0912, 0.25, 0.1578], ["C", "2e", 0.5074, 0.25, 0.6946], ["C", "2e", 0.8305, 0.25, 0.47], ["P", "2e", 0.702, 0.25, 0.0776]], "relaxed_in": "r²SCAN", "starting_structure": "a calculated one from the Alexandria database"}, "ground_state": {"method": "r²SCAN", "program": "dft", "energy_above_hull_meV_per_atom": 64}, "notes_on_the_results": {"notes": ["Spins are opposed in all of the Sc1–Sc3 pairs at 3.08 Å and in all of the Sc1–Sc1 pairs at 3.16 Å. DFT often gives a metal weak moments that the real one lacks, so this one's may not be real.", "This is the lowest state found from 41 collinear starts. With the two compared states relaxed and with the full k-points, this state lies 7.9 meV per magnetic atom below parallel spins. The atoms that count as magnetic here are 2/3 of the Sc."]}}